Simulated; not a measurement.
{"formula": "Y4SnSb2Se", "space_group": "P2/m", "property": "plasma frequency and Fermi velocity", "method": {"name": "r²SCAN+rVV10", "program": "The DFT code and BoltzTraP2 26.3.1", "known_error": "In our tests on 28 metals, its plasma frequencies missed the measured ones by 13% in the median and were mostly too high, most of all in the magnets Fe and FeSn, at 1.7 and 2.6 times the measured."}, "notes": ["BoltzTraP2 interpolated the bands from 686 irreducible k-points. The sums over the Fermi surface are at 300 K, without spin–orbit coupling. The plasma frequency is Drude's, unscreened. All electrons are taken to have one mean free path λ, which isn't calculated. Correlations that make electrons heavier are left out."], "structure": {"cell": {"a": 7.46, "b": 4.302, "c": 7.473, "beta": 109.31}, "sites": [["Y", "2m", 0.2451, 0, 0.7492], ["Y", "2n", 0.2454, 0.5, 0.2511], ["Sn", "1a", 0, 0, 0], ["Sb", "1e", 0.5, 0.5, 0], ["Sb", "1g", 0.5, 0, 0.5], ["Se", "1f", 0, 0.5, 0.5]], "relaxed_in": "r²SCAN+rVV10", "starting_structure": "a calculated one from the Alexandria database"}, "values": {"plasma_frequency_eV": 2.07, "rms_fermi_velocity_1e5_m_per_s": 5.71, "resistivity_times_mean_free_path_1e-16_ohm_m2": 69.7, "lowest_plasma_frequency_eV": 1.82, "highest_plasma_frequency_eV": 2.33, "resistivity_times_mean_free_path_along_best_axis_1e-16_ohm_m2": 60.9, "resistivity_times_mean_free_path_along_worst_axis_1e-16_ohm_m2": 84.4}, "ground_state": {"method": "r²SCAN+rVV10", "program": "dft", "energy_above_hull_meV_per_atom": 21, "magnetic_order": "none"}, "notes_on_the_results": {"notes": ["The plasma frequency is 2.33 eV at 3° from [10−1], 2.02 along b and 1.82 at 3° from [101], with a root mean square of 2.07. On their own k-mesh, these sums have 0.14 states per eV and atom at the Fermi level.", "The resistivity times λ is 60.9 × 10⁻¹⁶ Ω m² at 5° from [10−1], 67.8 along b and 84.4 at 5° from [101], with a harmonic mean of 69.7."]}, "run_times": {"this_property": ["r²SCAN+rVV10 single point with band energies, 5 runs (8 atoms, 224 k-points): from 9 s (bands at 100 k-points) to 20 s (bands at 686 k-points) on 16 vCPUs (AMD EPYC), summing to 76 s.", "BoltzTraP2, band interpolation and Boltzmann transport, 3 runs (8 atoms, 5 bands): from 6 s (100 irreducible k-points) to 6 s (686 irreducible k-points) on 4 vCPUs (Intel Xeon), summing to 18 s.", "Together these used 21 vCPU-minutes."]}}